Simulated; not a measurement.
{"formula": "Mg4Te3Se", "space_group": "P-4m2", "property": "surface energy and band edges", "of": {"face": "(1 0 0)", "terminations": ["Mg2TeSe, with Mg2Te2 at 2.24 Å beneath it as cut", "Mg2Te2, with Mg2TeSe at 2.24 Å beneath it as cut"]}, "method": {"name": "r²SCAN+rVV10 on a slab, with HSE06 for the band edges that are marked so", "program": "dft", "known_error": "In our tests on ten faces, ionisation energies were on average 0.4 eV off in HSE06 and 0.8 in r²SCAN, and up to 1.1 and 1.7 too low (MgO), and seven faces' affinities 0.3 and 0.4 eV off on average, and up to 0.9 and 1.2; the surface energy is untested."}, "notes": ["The cut breaks 5.3 Mg–Te (2.77 to 2.78 Å) and 1.8 Mg–Se (2.61 Å) bonds per nm², for the two new faces together.", "The slab's two sides differ, so its energy and stress are their means, and any pair of numbers is in the order of the terminations.", "The slab is bare and stoichiometric. A learned potential (PET-OMat) chose its cut and starting positions, from which r²SCAN+rVV10 relaxed it, with its middle held. A reconstruction may have been missed.", "The remaining notes are on the crystal's structure and ground state.", "The gap in r²SCAN+rVV10 is typically 20 to 30% too narrow, by our tests.", "With spin–orbit coupling a gap in r²SCAN+rVV10 is usually too narrow, so it needn't be nearer the real one than the gap without."], "structure": {"cell": {"a": 4.476, "c": 12.533}, "sites": [["Mg", "2g", 0, 0.5, 0.1314], ["Mg", "2g", 0, 0.5, 0.6074], ["Te", "1a", 0, 0, 0], ["Te", "2f", 0.5, 0.5, 0.2623], ["Se", "1d", 0, 0, 0.5]], "relaxed_in": "r²SCAN+rVV10", "starting_structure": "a calculated one from the Materials Project", "slab": {"atoms": 40, "thickness_A": 22.4, "surface_cell": {"a": 4.48, "b": 12.53, "gamma": 90.0}}}, "values": {"mean_surface_energy_J_per_m2": 0.49, "ionisation_energy_eV": [6.0, 6.28], "electron_affinity_eV": [3.23, 3.52], "ionisation_energy_hse06_eV": [6.24, 6.52], "electron_affinity_hse06_eV": [3.18, 3.46], "mean_tensile_surface_stress_averaged_over_directions_N_per_m": 0.2, "outer_atoms_move_out_from_slab_middle_A": [{"Mg": -0.44, "Te": 0.28, "Se": -0.06}, {"Mg": {"least": -0.65, "greatest": -0.46}, "Te": 0.22}]}, "ground_state": {"method": "r²SCAN+rVV10", "program": "dft", "energy_above_hull_meV_per_atom": 19, "magnetic_order": "none"}, "notes_on_the_results": {"notes": ["The values leave out spin–orbit coupling, which takes the crystal's gap from 2.76 to 2.51 eV, and can move both band edges."]}, "run_times": {"this_property": ["The learned potential PET-OMat, first guess at the structure, which DFT may not use (8 atoms): 14 s on 4 vCPUs (AMD EPYC).", "The learned potential PET-OMat, screening and relaxations of candidate slabs, 3 runs (at most 128 atoms): from 20 s (1 face) to 4.3 min (14 faces) on 16 vCPUs, summing to 5.0 min.", "r²SCAN+rVV10 single point, 9 runs (cell with vacuum): from 21 s (24 atoms, 10 k-points) to 64 s (64 atoms, 8 k-points) on 16 vCPUs (AMD EPYC), summing to 5.3 min.", "r²SCAN+rVV10 single point, 9 runs: from 16 s (16 atoms, 4 k-points, cell with vacuum) to 39 s (40 atoms, 2 k-points, cell with vacuum) on 4 vCPUs (AMD EPYC), summing to 3.3 min.", "r²SCAN+rVV10 relaxation in a fixed cell, 8 runs (cell with vacuum): from 16 s (16 atoms, 9 k-points, 6 steps) to 62 s (64 atoms, 3 k-points, 5 steps) on 16 vCPUs (AMD EPYC), summing to 4.6 min.", "r²SCAN+rVV10 single point with band energies, 4 runs (cell with vacuum): from 32 s (32 atoms, 16 k-points, bands at 13 k-points) to 3.4 min (64 atoms, 8 k-points, bands at 14 k-points) on 16 vCPUs (AMD EPYC), summing to 6.2 min.", "r²SCAN+rVV10 single point with band energies (8 atoms, 36 k-points, bands at 1 k-point): 10 s on 4 vCPUs (AMD EPYC).", "HSE06 single point (8 atoms, 36 k-points): 14 s on 16 vCPUs (AMD EPYC).", "HSE06 single point, 4 runs (cell with vacuum): from 1.8 min (24 atoms, 3 k-points) to 52 min (40 atoms, 2 k-points) on 16 vCPUs (AMD EPYC), summing to 58 min.", "Together these used 21 vCPU-hours.", "These runs were for 4 cuts of its faces together."]}}